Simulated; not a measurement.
{"material": "amorphous Co₆₆B₂₇Fe₇", "nominal_atomic_percent": {"B": 27.0, "Co": 66.0, "Fe": 7.0}, "how_its_cells_were_made": "The learned potential PET-OMat-S 1.0 cooled 4 melts of about 100 atoms (starting temperature 2400 to 2500 K) at 67 to 70 K/ps, with its pressure corrected to DFT's, to 45% of their starting temperature, and then to 300 K in a few ps. VASP, in r²SCAN at one k-point, with collinear spin from a ferromagnetic start, then relaxed each glass's atoms and volume at 0 K. So fast a quench leaves more disorder than a real glass has, and the composition may really crystallise or unmix.", "cell": "Number 1 of 4. One cell's values scatter about the glass's.", "atoms_in_the_cell": {"B": 27, "Co": 65, "Fe": 7}, "structure": {"method": "A learned potential's quench, relaxed in r²SCAN by VASP.", "cubic_cell_side_angstrom": 9.758, "positions_angstrom": {"B": [[8.49, 2.98, 1.62], [1.66, 8.72, 0.57], [6.89, 3.56, 2.66], [4.29, 1.5, 8.44], [0.54, 1.55, 7.51], [2.45, 3.86, 7.46], [5.32, 6.61, 7.19], [0.59, 6.31, 8.07], [5.78, 3.79, 6.58], [3.12, 0.94, 5.62], [9.46, 7.66, 3.33], [2.8, 7.19, 3.54], [0.51, 0.35, 1.36], [6.0, 0.22, 5.42], [6.3, 7.07, 4.31], [3.34, 1.81, 2.43], [8.35, 4.41, 5.26], [9.04, 6.49, 1.97], [3.6, 5.1, 0.71], [4.71, 8.06, 0.76], [1.93, 5.34, 1.34], [1.39, 4.22, 2.79], [6.63, 1.91, 0.45], [2.2, 5.76, 4.6], [2.6, 4.16, 5.67], [7.6, 9.64, 2.59], [0.51, 2.23, 4.31]], "Co": [[3.59, 7.79, 6.88], [6.16, 5.3, 8.52], [8.23, 8.04, 4.99], [4.19, 5.0, 6.94], [8.73, 3.4, 3.49], [1.91, 5.84, 6.66], [1.67, 2.27, 6.0], [3.64, 9.32, 9.23], [5.84, 8.04, 5.93], [3.91, 3.77, 8.98], [3.63, 8.86, 4.64], [7.73, 4.0, 7.16], [0.53, 6.9, 0.41], [8.36, 1.61, 8.09], [4.64, 1.43, 4.37], [6.3, 9.29, 1.07], [3.86, 6.36, 8.8], [0.1, 4.53, 1.29], [2.6, 3.34, 1.27], [8.93, 2.51, 5.8], [5.35, 6.16, 0.96], [7.51, 7.11, 7.42], [7.96, 3.44, 9.52], [4.51, 4.11, 4.84], [6.03, 9.11, 3.71], [6.48, 1.83, 6.47], [1.95, 7.76, 8.48], [9.69, 8.12, 7.21], [1.77, 5.0, 9.1], [0.53, 0.06, 9.01], [9.72, 0.28, 5.84], [0.71, 4.38, 4.82], [2.57, 3.07, 3.86], [4.54, 0.21, 6.82], [4.13, 6.46, 4.99], [8.09, 8.99, 8.92], [7.56, 9.47, 6.73], [0.64, 2.19, 2.32], [4.72, 7.42, 2.83], [6.68, 3.29, 4.66], [2.3, 0.87, 0.99], [1.56, 8.58, 2.57], [3.4, 5.27, 2.81], [8.98, 8.56, 1.43], [1.19, 7.77, 4.97], [8.38, 5.89, 3.91], [5.93, 2.81, 8.46], [6.4, 1.59, 2.48], [4.59, 1.71, 0.66], [5.91, 5.31, 3.29], [8.38, 1.09, 0.94], [6.49, 5.59, 5.76], [7.63, 5.08, 1.61], [2.32, 1.96, 8.48], [2.01, 9.68, 7.0], [7.64, 0.98, 4.48], [5.76, 3.85, 0.85], [9.19, 5.94, 6.34], [7.52, 6.99, 0.16], [0.35, 3.68, 7.63], [1.07, 6.19, 2.95], [5.66, 7.93, 8.71], [2.94, 7.17, 1.14], [8.79, 5.44, 8.86], [4.74, 3.21, 2.75]], "Fe": [[9.5, 0.12, 3.43], [7.18, 7.38, 2.48], [4.09, 9.6, 2.24], [6.13, 0.48, 8.66], [2.07, 0.74, 3.84], [0.42, 2.47, 9.72], [4.03, 2.57, 6.67]]}}, "density": {"method": "The volume that VASP's r²SCAN gave after the learned potential's quench.", "known_error": "Against 31 measured amorphous metals it was 3% high on average, and its root-mean-square error in a change was 9%.", "g_per_cm3": 8.07}}